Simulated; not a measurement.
{"formula": "PdBr", "space_group": "R-3m", "property": "one free layer's structure and bands, and the energy to peel it off the crystal", "method": {"name": "r²SCAN+rVV10", "program": "dft", "known_error": "In our tests its exfoliation energies lay within the wide scatter of measurements for three crystals and 35% under the one measurement for a fourth, and of gapless layers only graphene has been compared, whose work function it put 0.3 eV too low."}, "notes": ["The layer's values leave out spin–orbit coupling.", "The shortest contact between the crystal's layers is Br–Br.", "The layer was relaxed with about 14 Å of vacuum between its images, keeping its symmetry, and wasn't tested for distortions or unstable vibrations. Its cell is converged to about 0.3% by its stress, with any steps made between relaxations in fixed cells.", "The space group and the ground state are the bulk crystal's, as are the sizes of the errors in the later notes, though their warnings about the method hold for the layer too."], "structure": {"free_layer": {"layer_group_in_its_standard_setting": "p-3m1", "cell": {"a": 3.76, "b": 3.76, "gamma": 120.0}, "columns": ["element", "x", "y", "height_Å"], "atoms": [["Pd", 0.6667, 0.3333, -0.713], ["Pd", 0.3333, 0.6667, 0.713], ["Br", 0.0, 0.0, -2.073], ["Br", 0.0, 0.0, 2.073]], "relaxed_in": "r²SCAN+rVV10"}, "bulk_crystal": {"cell": {"a": 3.785, "c": 21.195}, "sites": [["Pd", "6c", 0, 0, 0.1332], ["Br", "6c", 0, 0, 0.4038]], "relaxed_in": "r²SCAN+rVV10", "starting_structure": "a calculated one from the Alexandria database"}}, "values": {"exfoliation_energy_meV_per_Å2": 19.6, "exfoliation_energy_meV_per_atom": 61, "layer_band_gap_eV": 0.0, "layer_work_function_eV": 5.04, "layer_magnetic_order": "none", "layer_thickness_between_outermost_nuclei_Å": 4.15, "layer_strain_when_freed_percent": -0.6, "layer_spacing_in_the_crystal_Å": 7.07, "shortest_contact_between_layers_Å": 3.7}, "ground_state": {"method": "r²SCAN+rVV10", "program": "dft", "energy_above_hull_meV_per_atom": 33, "magnetic_order": "none"}, "run_times": {"this_property": ["r²SCAN+rVV10 single point, 8 runs (4 atoms): from 8 s (225 k-points, spin-polarised, cell with vacuum) to 33 s (2,250 k-points) on 4 vCPUs, summing to 2.5 min.", "r²SCAN+rVV10 relaxation in a fixed cell, 3 runs (4 atoms, 225 k-points, cell with vacuum): from 6 s (3 steps) to 8 s (5 steps) on 4 vCPUs, summing to 21 s.", "r²SCAN+rVV10 single point (4 atoms, 225 k-points, cell with vacuum): 16 s on 4 vCPUs (Intel Xeon).", "r²SCAN+rVV10 single point with band energies (4 atoms, 225 k-points, bands at 115 k-points, cell with vacuum): 20 s on 4 vCPUs (Intel Xeon).", "Together these used 14 vCPU-minutes."]}}